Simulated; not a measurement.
{"formula": "FeCo6Zn", "space_group": "P-6m2", "property": "relaxed structure and formation energy", "method": {"name": "r²SCAN", "program": "dft", "known_error": "On magnetic metals in our tests, it missed measured formation enthalpies by 0.08 eV per atom and volumes by 2% on average. Its competing phases and elements may have used any of our builds. Put on one zero, their energies agreed within 0.13 meV per atom in nine of ten, but about one magnetic run in fifty ended in another state."}, "notes": ["A learned potential took the relaxation's first steps, and DFT finished it. No distortion of lower symmetry was looked for, except any that an order of spins or orbitals brings, so the crystal may be unstable against one.", "The hull is built from a list of measured and predicted phases of these elements, in the same method. Most of those were relaxed by a learned potential and then loosely by DFT, which in a few left the potential's cell as it was.", "In our tests the cohesive energies of 22 transition metals missed by 0.4 eV per atom on average, and a compound carries its elements' errors in proportion.", "The states at the Fermi level are averaged over about 0.1 eV.", "A label such as Co1 counts that element's sites, in the structure's order.", "Our list of phases has no other structure of this formula, so none was compared.", "r²SCAN puts the magnetic metals Cr, Fe and Co too low in energy beside many of their compounds, so one that has been made can seem unstable, most of all where that element is among its competing phases. In our tests, the formation energies of CoSb, Co₂P, Zr₂Co, HfCo₂, FeGe, FeSi and Cr₃Si lay about 0.1 to 0.2 eV per atom above measured ones, but those of Pt's alloys with Cr or Fe (CrPt₃, FePt, FePt₃ and Fe₃Pt) lay about as far below.", "r²SCAN can give a metal moments that are too large, or that the real one lacks, and can choose the wrong order."], "structure": {"cell": {"a": 5.005, "c": 4.103}, "sites": [["Fe", "1a", 0, 0, 0], ["Co", "3j", 0.5025, 0.4975, 0], ["Co", "3k", 0.8319, 0.1681, 0.5], ["Zn", "1d", "1/3", "2/3", 0.5]], "relaxed_in": "r²SCAN", "before_relaxation": {"source": "a calculated one from the Alexandria database", "space_group": "P-6m2", "cell": {"a": 5.043, "c": 4.1}, "sites": [["Fe", "1a", 0, 0, 0], ["Co", "3j", 0.5014, 0.4986, 0], ["Co", "3k", 0.832, 0.168, 0.5], ["Zn", "1d", "1/3", "2/3", 0.5]]}}, "values": {"formation_energy_eV_per_atom": 0.069, "energy_above_hull_meV_per_atom": 138, "cohesive_energy_eV_per_atom": 4.24, "band_gap_eV": 0.0, "states_at_fermi_level_per_eV_per_atom": 0.87, "unenhanced_sommerfeld_coefficient_mJ_per_K2_per_mol_of_atoms": 2.04, "density_g_per_cm3": 8.86, "volume_Å3_per_atom": 11.13, "magnetic_order": "ferromagnetic", "kind_of_order_is_decided_in_this_method": true, "net_moment_μB_per_formula_unit": 13.18, "dimensions_of_bonding": 3, "is_polar": false, "nearest_neighbours_Å": {"Co–Co": 2.47, "Co–Zn": 2.5, "Fe–Co": 2.5}, "neighbours": {"Fe": "12 Co (6 at 2.50 and 6 at 2.52 Å) [anticuboctahedron]", "Co1": "8 Co (2 at 2.47, 4 at 2.50 and 2 at 2.54 Å), 2 Fe at 2.50 Å and 2 Zn at 2.52 Å [anticuboctahedron]", "Co2": "8 Co (2 at 2.48, 4 at 2.50 and 2 at 2.52 Å), 2 Zn at 2.50 Å and 2 Fe at 2.52 Å [anticuboctahedron]", "Zn": "12 Co (6 at 2.50 and 6 at 2.52 Å) [anticuboctahedron]"}, "shortest_distances_of_other_pairs_Å": {"Fe–Zn": 3.54}, "lowest_mixture_of_other_formulas": [{"formula": "Co", "share_of_atoms": 0.5}, {"formula": "Fe3Co4", "space_group": "I4/mmm", "share_of_atoms": 0.292, "formation_energy_eV_per_atom": -0.189, "structure_is_from": "Alexandria"}, {"formula": "Co2Zn3", "space_group": "P4_132", "share_of_atoms": 0.208, "formation_energy_eV_per_atom": -0.069, "structure_is_from": "our own calculations"}], "energy_above_that_mixture_meV_per_atom": 138}, "notes_on_the_results": {"notes": ["The formation energy is relative to ferromagnetic bcc Fe, ferromagnetic fcc Co (lower in r²SCAN than its usual form) and hcp Zn."]}, "run_times": {"relaxation_and_ground_state": ["The learned potential PET-OMat, first guess at the structure, which DFT may not use (8 atoms): 8 s on 4 vCPUs (AMD EPYC).", "r²SCAN single point, 8 runs (8 atoms): from 15 s (640 k-points, light settings) to 51 s (640 k-points, spin-polarised, light settings) on 4 vCPUs (Intel Xeon), summing to 4.2 min.", "r²SCAN single point, 7 runs (16 atoms, spin-polarised): from 11 s (320 k-points, light settings) to 64 s (384 k-points, light settings) on 16 vCPUs, summing to 2.8 min.", "r²SCAN relaxation, 4 runs (spin-polarised): from 14 s (8 atoms, 576 k-points, 6 steps) to 39 s (16 atoms, 210 k-points, 9 steps) on 16 vCPUs (AMD EPYC), summing to 98 s.", "r²SCAN single point (8 atoms, 640 k-points, spin-polarised, light settings): 90 s on 4 vCPUs (Intel Xeon).", "r²SCAN single point with band energies (8 atoms, 1,200 k-points, bands at 209 k-points, spin-polarised): 21 s on 16 vCPUs (AMD EPYC).", "Together these used 1.7 vCPU-hours."]}}